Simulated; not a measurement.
{"formula": "Sr4GeSb", "space_group": "C2/c", "property": "band gap", "method": {"name": "HSE06, without phonons or spin–orbit coupling", "program": "dft", "known_error": "In our tests HSE06 closed several narrow gaps, of up to 0.3 eV, and an optical one of 0.75 eV. A zero can also be false where the real crystal has a lower symmetry."}, "caution": "The crystal's structure or ground state is in some doubt; see the notes after the results.", "values": {"band_gap_eV": 0.0}, "structure": {"cell": {"a": 10.237, "b": 14.603, "c": 7.328, "beta": 123.26}, "sites": [["Sr", "8f", 0.1182, 0.1763, 0.0967], ["Sr", "8f", 0.2065, 0.4398, 0.2771], ["Ge", "4e", 0, 0.9985, 0.25], ["Sb", "4e", 0, 0.6356, 0.25]], "relaxed_in": "r²SCAN", "starting_structure": "a calculated one from the Alexandria database"}, "ground_state": {"method": "r²SCAN", "program": "dft", "energy_above_hull_meV_per_atom": 88, "band_gap_eV": 0.0, "band_gap_with_spin_orbit_eV": 0.0, "magnetic_order": "ferromagnetic", "kind_of_order_is_decided_in_this_method": false}, "notes_on_the_results": {"notes": ["The valence and conduction bands overlap, by at least 0.60 eV.", "Neither spin has a gap at the Fermi level in HSE06.", "The remaining notes are on the crystal's structure and ground state.", "The magnetic order is undecided, since no order with opposed spins was tried. DFT often gives a metal weak moments that the real one lacks, so this one's may not be real.", "Spin–orbit coupling takes the ground state's density of states at the Fermi level from 0.24 to 0.19 per eV per atom."]}, "run_times": {"this_property": ["HSE06 single point with band energies (12 atoms, 36 k-points, bands at 8 k-points, spin-polarised): 3.0 min on 32 vCPUs (AMD EPYC)."]}}